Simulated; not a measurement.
{"material": "amorphous SiO₂/largely crystalline HfO₂ with an oxide layer of 75% Gd and 25% B", "family": "dipole layers between amorphous silica and largely crystalline hafnia", "design": {"dopant": "B", "codopant": "Gd", "share": 75}, "added_cations_1e14_per_cm2": {"B": 1.81, "Gd": 5.44}, "method": "Learned potentials made this structure. NEP89 quenched the two films, and PET-MAD relaxed them, and then, with every mass set to 25 u, melted the middle of the stack at 5000 K, held it at 3200 K for 4.5 ps, cooled it to 1400 K in 9 ps and then to 100 K, and relaxed it. r²SCAN in VASP at 420 eV (PAW, Γ point, dipole correction) then relaxed it for up to 12 steps, towards 0.12 eV/Å. Atoms tagged 0 stayed where the potentials put them, and those tagged 2 moved as one body. A threshold shift is the vacuum step of a blank, which is the same stack with a layer of HfO₂, less this stack's. The learned potential is poor for open 4f shells, so it melted Y in place of Gd, and only the DFT relaxation tells the two apart. There Gd is trivalent, with its 4f electrons held in the core, so their levels are left out of the gap. Our DFT code has no PAW file of Eu, Gd or Yb with 4f in the core, so VASP calculated these cells. The undoped ones are our DFT code's.", "check_against_measurements": "This method missed its check: for six elements, differences between mean shifts were 0.32 V off, where 0.25 was allowed and predicting no change gives 0.44. That supports a large change's direction, and not its size. The other quantities are unchecked. No measured shift was compared for B. Measured with Gd alone, in other stacks: about −0.35 V from a cap of unknown dose, though +0.11 V without the gate's silicon overlayer (Caraveo-Frescas et al., Applied Physics Letters, 2012).", "limits": "There is no silicon channel, gate metal or fixed charge, and the layer was put at the interface by hand. The potentials have no explicit long-range electrostatics. PET-MAD's energies favour large dipoles more than r²SCAN's do, so it probably exaggerates differences between layers. The slab's free faces can set its gap. The melt's height is fixed by an assumed volume for each oxide, which the added thickness mostly repeats.", "note": "This is one small glass. Its step scatters from glass to glass by 0.6 to 1.2 V, depending on the layer, so only the mean of many is a prediction. A state's shares are of its weight inside VASP's PAW spheres, and another division would give other shares.", "zero_of_the_shifts": "The blank only adds HfO₂ to HfO₂, which should shift nothing, yet its vacuum step lies 0.26 ± 0.05 V from that of the stack with no layer, for an unknown cause. So the zero of these shifts is unsure by about that much, and those from the blank were mostly more negative than the measured ones.", "threshold_shift_of_all_cells_V": {"mean": -0.361, "standard_error": 0.087, "cells": 128, "mean_from_the_stack_with_no_layer": -0.096}, "r2SCAN": {"vacuum_step_hafnia_less_silica_eV": -0.766, "slab_gap_eV": 4.147, "highest_filled_state_shares": {"Si": 0.0, "O": 0.92, "Hf": 0.03, "Gd": 0.05, "B": 0.0}, "lowest_empty_state_shares": {"Si": 0.0, "O": 0.14, "Hf": 0.86, "Gd": 0.0, "B": 0.0}, "threshold_shift_V": -1.376, "largest_force_left_eV_per_angstrom": 0.083, "dopants": {"B": {"effective_coordination_number": 2.94, "oxygen_bond_angstrom": 1.373, "share_of_its_oxygens_on_Si": 0.17, "share_of_its_oxygens_on_Hf": 0.67}, "Gd": {"effective_coordination_number": 4.86, "oxygen_bond_angstrom": 2.274, "share_of_its_oxygens_on_Si": 0.48, "share_of_its_oxygens_on_Hf": 0.52}}, "Si_O_Si_bridges": 42, "oxygens_on_one_Si": 12, "O_O_bonds": 0}, "structure_from_the_learned_potentials": {"cell_angstrom": [10.5, 10.5, 29.0], "elements": "Si Si O O O Si O Si Si O O Si O O Si O O O O O O Si O O Si Si Si Si O O O Si O O O O Si O Si O O O O O Si O O O Si O O Si O Si O O Si O O O Si O Si O O O O O Si O Si O Hf O Hf O O O O O O O O O Hf Hf Hf Hf O O O O O O O Hf Hf Hf O O O O O Hf Hf O O O O Hf O Hf O O O Hf O Hf Hf O Hf O O Hf O O O O Hf Hf Hf O Hf O O O O O Hf O Hf O O O Gd B Gd O O O O Gd O O Gd Gd O O O O Gd O O B", "tags": "11010011101110000100101101000010011000100000001101111100010111110011101111111111112121212122211211222122222122221212212212121221212111212111122211111111111111111111", "positions_angstrom": [[6.868, 9.166, 11.745], [5.624, 7.468, 9.489], [6.332, 1.3, 5.186], [1.965, 2.214, 13.768], [5.314, 8.679, 8.393], [4.929, 1.329, 6.04], [4.712, 1.489, 11.967], [7.783, 3.958, 10.563], [8.92, 0.894, 13.688], [9.841, 3.925, 6.913], [6.692, 2.781, 10.861], [0.642, 10.286, 11.846], [6.732, 0.129, 11.079], [1.359, 10.039, 5.433], [8.41, 9.022, 7.38], [3.289, 8.158, 5.613], [5.456, 6.79, 6.409], [9.095, 3.784, 11.462], [3.045, 9.826, 7.626], [9.927, 9.384, 6.951], [4.351, 6.494, 10.022], [8.284, 3.799, 7.375], [3.007, 2.438, 10.08], [0.826, 9.206, 13.018], [10.483, 0.13, 6.078], [1.695, 7.939, 13.571], [7.74, 1.018, 5.96], [6.879, 6.454, 7.104], [4.402, 2.863, 6.12], [0.426, 1.409, 6.948], [2.083, 0.501, 11.527], [3.821, 6.833, 6.392], [3.861, 0.31, 5.349], [6.49, 4.201, 14.152], [1.253, 3.64, 11.581], [8.003, 7.577, 6.775], [0.567, 2.962, 7.339], [3.082, 6.84, 7.87], [1.719, 3.414, 10.039], [7.867, 2.301, 6.947], [8.279, 9.181, 8.972], [9.19, 0.723, 5.207], [6.716, 6.516, 8.723], [3.444, 5.372, 5.766], [4.472, 10.071, 8.399], [1.948, 3.514, 6.765], [9.85, 7.139, 10.029], [4.112, 0.021, 9.902], [2.856, 9.693, 5.995], [8.56, 10.063, 14.569], [9.934, 0.723, 12.434], [3.319, 5.732, 9.01], [5.889, 8.152, 10.926], [7.093, 9.301, 14.779], [8.104, 3.951, 8.966], [0.556, 2.949, 8.957], [3.469, 4.04, 6.715], [3.256, 8.307, 13.676], [7.447, 10.14, 6.742], [8.676, 5.956, 12.81], [6.371, 1.526, 11.809], [9.579, 1.966, 14.695], [1.793, 3.669, 13.183], [3.245, 4.463, 13.288], [3.98, 4.497, 8.22], [5.157, 0.792, 7.573], [2.042, 5.04, 9.737], [8.382, 8.676, 11.549], [3.475, 1.1, 10.936], [7.414, 4.981, 6.679], [9.312, 8.627, 10.185], [0.052, 9.668, 10.456], [3.771, 1.331, 19.721], [2.519, 4.018, 16.12], [7.58, 1.479, 19.567], [1.126, 5.515, 18.069], [2.304, 7.561, 20.181], [6.669, 2.125, 17.873], [6.173, 5.496, 19.44], [9.267, 0.44, 18.775], [5.772, 8.088, 20.08], [9.296, 5.607, 19.224], [2.285, 9.554, 23.805], [6.454, 6.612, 13.035], [2.282, 2.869, 22.28], [2.247, 3.902, 18.117], [5.782, 8.118, 22.286], [7.784, 6.634, 19.718], [4.033, 6.715, 21.8], [5.702, 2.532, 20.163], [9.284, 9.55, 23.81], [7.532, 9.237, 21.993], [2.282, 1.493, 23.752], [7.42, 8.243, 18.416], [4.733, 6.124, 14.843], [4.035, 0.204, 23.377], [2.356, 9.499, 17.719], [5.574, 3.897, 18.415], [2.283, 6.744, 23.755], [0.533, 9.237, 21.99], [0.536, 6.716, 21.799], [9.325, 7.974, 20.241], [0.533, 3.987, 21.987], [5.783, 2.87, 22.28], [7.534, 0.203, 23.378], [2.28, 4.302, 23.806], [7.531, 6.717, 21.799], [3.564, 7.878, 17.883], [4.032, 1.466, 21.796], [7.533, 5.453, 23.379], [0.535, 1.465, 21.794], [9.283, 2.869, 22.28], [9.234, 2.605, 20.164], [5.784, 4.298, 23.809], [6.692, 10.231, 19.559], [4.032, 5.453, 23.381], [7.534, 1.465, 21.795], [6.786, 5.963, 15.146], [0.534, 5.453, 23.378], [9.283, 6.74, 23.753], [0.353, 1.516, 19.508], [4.033, 3.988, 21.992], [4.325, 10.419, 18.502], [9.283, 8.119, 22.284], [1.958, 0.186, 19.377], [4.036, 9.24, 21.989], [9.283, 1.489, 23.748], [3.12, 0.284, 16.324], [2.284, 8.12, 22.283], [5.034, 0.914, 16.743], [0.534, 0.204, 23.376], [0.659, 10.253, 16.632], [4.073, 6.897, 19.469], [0.814, 2.462, 17.796], [5.782, 9.547, 23.814], [3.979, 2.535, 18.068], [9.284, 4.3, 23.807], [2.196, 2.729, 20.068], [4.424, 4.106, 15.014], [4.831, 2.238, 15.361], [0.418, 6.849, 19.54], [5.784, 1.488, 23.747], [7.534, 3.988, 21.99], [5.78, 6.739, 23.755], [1.344, 1.57, 15.699], [7.414, 6.01, 12.287], [0.419, 5.613, 15.816], [5.78, 4.745, 16.653], [6.274, 10.164, 15.857], [3.778, 4.987, 18.924], [7.484, 1.586, 13.09], [4.175, 6.641, 12.814], [1.7, 6.761, 12.405], [8.738, 5.247, 15.54], [9.364, 9.34, 17.26], [10.469, 5.747, 11.547], [0.518, 8.211, 18.092], [0.986, 7.401, 14.933], [7.075, 5.361, 11.096], [7.477, 7.895, 15.454], [8.646, 3.821, 13.799], [6.411, 9.276, 13.294], [0.522, 4.491, 13.843], [6.604, 8.934, 19.288]]}, "structure_after_r2SCAN": {"cell_angstrom": [10.5, 10.5, 29.0], "elements": "Si Si O O O Si O Si Si O O Si O O Si O O O O O O Si O O Si Si Si Si O O O Si O O O O Si O Si O O O O O Si O O O Si O O Si O Si O O Si O O O Si O Si O O O O O Si O Si O Hf O Hf O O O O O O O O O Hf Hf Hf Hf O O O O O O O Hf Hf Hf O O O O O Hf Hf O O O O Hf O Hf O O O Hf O Hf Hf O Hf O O Hf O O O O Hf Hf Hf O Hf O O O O O Hf O Hf O O O Gd B Gd O O O O Gd O O Gd Gd O O O O Gd O O B", "tags": "11010011101110000100101101000010011000100000001101111100010111110011101111111111112121212122211211222122222122221212212212121221212111212111122211111111111111111111", "positions_angstrom": [[6.844, 9.205, 11.666], [5.618, 7.459, 9.47], [6.332, 1.3, 5.186], [1.871, 2.234, 13.635], [5.314, 8.679, 8.393], [4.929, 1.329, 6.04], [4.666, 1.491, 11.942], [7.725, 3.971, 10.547], [8.822, 0.907, 13.596], [9.841, 3.925, 6.913], [6.606, 2.812, 10.803], [0.592, 10.352, 11.793], [6.702, 0.164, 10.992], [1.359, 10.039, 5.433], [8.41, 9.022, 7.38], [3.289, 8.158, 5.613], [5.456, 6.79, 6.409], [9.016, 3.77, 11.466], [3.045, 9.826, 7.626], [9.927, 9.384, 6.951], [4.348, 6.489, 10.005], [8.284, 3.799, 7.375], [3.01, 2.486, 10.065], [0.797, 9.331, 13.012], [10.483, 0.13, 6.078], [1.703, 8.063, 13.5], [7.74, 1.018, 5.96], [6.879, 6.454, 7.104], [4.402, 2.863, 6.12], [0.426, 1.409, 6.948], [2.018, 0.558, 11.44], [3.821, 6.833, 6.392], [3.861, 0.31, 5.349], [6.376, 4.237, 14.098], [1.182, 3.677, 11.534], [8.003, 7.577, 6.775], [0.567, 2.962, 7.339], [3.082, 6.84, 7.87], [1.702, 3.431, 10.028], [7.867, 2.301, 6.947], [8.279, 9.181, 8.972], [9.19, 0.723, 5.207], [6.716, 6.516, 8.723], [3.444, 5.372, 5.766], [4.472, 10.071, 8.399], [1.948, 3.514, 6.765], [9.818, 7.157, 9.956], [4.083, 0.034, 9.888], [2.856, 9.693, 5.995], [8.45, 10.071, 14.469], [9.838, 0.756, 12.342], [3.312, 5.73, 9.004], [5.883, 8.15, 10.892], [6.969, 9.325, 14.668], [8.104, 3.951, 8.966], [0.556, 2.949, 8.957], [3.469, 4.04, 6.715], [3.266, 8.445, 13.514], [7.447, 10.14, 6.742], [8.661, 6.017, 12.734], [6.306, 1.545, 11.743], [9.484, 1.953, 14.623], [1.71, 3.715, 13.132], [3.163, 4.502, 13.187], [3.98, 4.497, 8.22], [5.157, 0.792, 7.573], [2.026, 5.053, 9.709], [8.363, 8.714, 11.523], [3.437, 1.125, 10.906], [7.414, 4.981, 6.679], [9.303, 8.641, 10.167], [0.036, 9.68, 10.42], [3.459, 1.188, 19.475], [2.39, 4.044, 15.994], [7.299, 1.372, 19.322], [0.919, 5.381, 18.02], [1.992, 7.527, 19.917], [6.397, 2.053, 17.655], [5.923, 5.362, 19.295], [8.978, 0.346, 18.558], [5.432, 8.004, 19.819], [8.981, 5.577, 18.893], [1.973, 9.453, 23.532], [6.431, 6.639, 13.021], [1.971, 2.769, 22.006], [2.03, 3.789, 17.948], [5.47, 8.018, 22.012], [7.475, 6.568, 19.45], [3.721, 6.615, 21.526], [5.412, 2.432, 19.925], [8.972, 9.45, 23.536], [7.221, 9.137, 21.719], [1.97, 1.393, 23.478], [7.067, 8.138, 18.151], [4.618, 6.164, 14.75], [3.723, 0.104, 23.103], [2.119, 9.383, 17.449], [5.31, 3.804, 18.26], [1.971, 6.644, 23.481], [0.221, 9.137, 21.716], [0.224, 6.616, 21.525], [9.02, 7.902, 19.968], [0.221, 3.887, 21.713], [5.471, 2.77, 22.006], [7.222, 0.103, 23.104], [1.969, 4.202, 23.533], [7.22, 6.617, 21.525], [3.281, 7.724, 17.639], [3.72, 1.366, 21.522], [7.222, 5.353, 23.105], [0.224, 1.365, 21.52], [8.972, 2.769, 22.006], [8.945, 2.507, 19.903], [5.473, 4.198, 23.535], [6.383, 10.145, 19.277], [3.721, 5.353, 23.107], [7.223, 1.365, 21.522], [6.645, 5.989, 15.106], [0.222, 5.353, 23.104], [8.972, 6.64, 23.479], [0.061, 1.423, 19.245], [3.722, 3.887, 21.718], [4.033, 10.287, 18.253], [8.972, 8.019, 22.01], [1.669, 0.093, 19.099], [3.724, 9.14, 21.715], [8.971, 1.389, 23.475], [2.919, 0.141, 16.064], [1.972, 8.02, 22.009], [4.778, 0.861, 16.538], [0.222, 0.104, 23.102], [0.432, 10.194, 16.515], [3.755, 6.795, 19.245], [0.559, 2.412, 17.584], [5.471, 9.447, 23.54], [3.714, 2.402, 17.857], [8.972, 4.2, 23.533], [1.918, 2.612, 19.835], [4.307, 4.136, 14.908], [4.604, 2.239, 15.217], [0.112, 6.763, 19.306], [5.472, 1.387, 23.473], [7.222, 3.887, 21.716], [5.469, 6.638, 23.481], [1.178, 1.521, 15.545], [7.386, 6.052, 12.255], [0.323, 5.779, 15.797], [5.604, 4.736, 16.547], [6.128, 10.185, 15.718], [3.544, 4.873, 18.739], [7.394, 1.601, 13.027], [4.137, 6.703, 12.696], [1.649, 6.873, 12.351], [8.606, 5.342, 15.462], [9.084, 9.225, 17.013], [10.449, 5.771, 11.496], [0.225, 7.956, 17.719], [1.064, 7.539, 14.892], [7.025, 5.379, 11.075], [7.378, 7.935, 15.365], [8.572, 3.854, 13.779], [6.314, 9.308, 13.186], [0.46, 4.561, 13.799], [6.257, 8.848, 19.012]]}, "run_times": ["melt and quench of 2 cells with the learned potential PET-MAD, 64 runs (164 atoms): 2,567 to 9,556 s each on 4 vCPUs (AMD EPYC, Intel Xeon).", "r²SCAN relaxation in VASP, 128 runs (164 atoms): 756 to 5,720 s each on 16 vCPUs (AMD EPYC, Intel Xeon).", "HSE06 single point in VASP, 4 runs (164 atoms): 1,456 to 2,248 s each on 16 vCPUs (AMD EPYC, Intel Xeon)."]}